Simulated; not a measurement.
{"material": "amorphous SiO₂/largely crystalline HfO₂ with an oxide layer of 75% Sr and 25% Ge", "family": "dipole layers between amorphous silica and largely crystalline hafnia", "design": {"dopant": "Ge", "codopant": "Sr", "share": 75}, "added_cations_1e14_per_cm2": {"Ge": 1.81, "Sr": 5.44}, "method": "Learned potentials made this structure. NEP89 quenched the two films, and PET-MAD relaxed them, and then, with every mass set to 25 u, melted the middle of the stack at 5000 K, held it at 3200 K for 4.5 ps, cooled it to 1400 K in 9 ps and then to 100 K, and relaxed it. r²SCAN at 500 eV (PAW, Γ point, dipole correction) then relaxed it for up to 12 steps, towards 0.12 eV/Å. Atoms tagged 0 stayed where the potentials put them, and those tagged 2 moved as one body. The undoped stacks' and crystalline oxides' values were calculated beforehand in the DFT code, with the same PAW files. A threshold shift is the vacuum step of a blank, which is the same stack with a layer of HfO₂, less this stack's.", "check_against_measurements": "This method missed its check: for six elements, differences between mean shifts were 0.32 V off, where 0.25 was allowed and predicting no change gives 0.44. That supports a large change's direction, and not its size. The other quantities are unchecked. No measured shift was compared for Ge. Measured with Sr alone, in other stacks: the most negative of five caps of unknown dose (Kirsch et al., Applied Physics Letters, 2008), whose shifts were 0.25 to 0.6 V in size (Sivasubramani et al., VLSI Symposium 2007).", "limits": "There is no silicon channel, gate metal or fixed charge, and the layer was put at the interface by hand. The potentials have no explicit long-range electrostatics. PET-MAD's energies favour large dipoles more than r²SCAN's do, so it probably exaggerates differences between layers. The slab's free faces can set its gap. The melt's height is fixed by an assumed volume for each oxide, which the added thickness mostly repeats.", "note": "This is one small glass. Its step scatters from glass to glass by 0.6 to 1.2 V, depending on the layer, so only the mean of many is a prediction. A state's shares are as the DFT code divides it among the atoms, and another division would give other shares.", "zero_of_the_shifts": "The blank only adds HfO₂ to HfO₂, which should shift nothing, yet its vacuum step lies 0.26 ± 0.05 V from that of the stack with no layer, for an unknown cause. So the zero of these shifts is unsure by about that much, and those from the blank were mostly more negative than the measured ones.", "threshold_shift_of_all_cells_V": {"mean": -0.923, "standard_error": 0.083, "cells": 128, "mean_from_the_stack_with_no_layer": -0.659}, "r2SCAN": {"vacuum_step_hafnia_less_silica_eV": -1.515, "slab_gap_eV": 3.706, "highest_filled_state_shares": {"Si": 0.02, "O": 0.95, "Hf": 0.02, "Sr": 0.01, "Ge": 0.0}, "lowest_empty_state_shares": {"Si": 0.0, "O": 0.46, "Hf": 0.54, "Sr": 0.0, "Ge": 0.0}, "threshold_shift_V": -0.025, "largest_force_left_eV_per_angstrom": 0.042, "dopants": {"Ge": {"effective_coordination_number": 3.96, "oxygen_bond_angstrom": 1.758, "share_of_its_oxygens_on_Si": 0.75, "share_of_its_oxygens_on_Hf": 0.25}, "Sr": {"effective_coordination_number": 5.25, "oxygen_bond_angstrom": 2.561, "share_of_its_oxygens_on_Si": 0.54, "share_of_its_oxygens_on_Hf": 0.54}}, "Si_O_Si_bridges": 41, "oxygens_on_one_Si": 15, "O_O_bonds": 0}, "structure_from_the_learned_potentials": {"cell_angstrom": [10.5, 10.5, 30.0], "elements": "Si O Si O O O O Si Si Si O Si Si O O O O O Si O O O Si Si O O Si O O Si Si O Si O O O O O Si O O Si O O O O O Si Si O O O O Si Si O O O O O O Si Si O O O O Si O Si O O O Hf Hf O Hf Hf O Hf Hf O O O O O O O O O Hf Hf Hf O O O O O O O Hf Hf Hf Hf O O O O Hf O O O Hf O O Hf O O O O O Hf O O O O O Hf O O O O Hf O Hf Hf Hf Hf O O O O O Hf O Sr O Ge Sr Ge O O O Sr Sr O O Sr O Sr O O", "tags": "111110010000110110011101010101100001001110000101001011000001110010111011222111211211211111222111121211121212111112122212112122121112111112111221111111111111111111", "positions_angstrom": [[6.491, 6.816, 10.072], [9.051, 4.193, 10.141], [0.116, 3.861, 10.472], [1.773, 1.533, 12.756], [7.091, 0.555, 9.874], [4.228, 0.771, 6.364], [3.615, 0.023, 8.719], [0.727, 6.644, 10.361], [8.544, 1.323, 6.48], [1.654, 8.799, 6.985], [7.317, 7.693, 6.462], [6.32, 3.353, 6.516], [7.784, 4.348, 11.133], [6.689, 7.45, 13.497], [10.498, 6.438, 8.906], [5.052, 1.454, 11.031], [8.137, 4.135, 12.737], [3.289, 8.769, 6.815], [4.272, 9.977, 7.334], [6.66, 3.348, 10.623], [9.923, 2.55, 17.078], [6.972, 8.19, 10.797], [1.027, 1.058, 6.196], [5.802, 0.969, 12.492], [3.034, 5.487, 8.381], [4.602, 1.186, 13.525], [7.544, 6.204, 7.104], [10.4, 7.787, 11.139], [8.376, 9.32, 8.345], [7.086, 8.529, 12.413], [7.199, 3.206, 13.756], [3.107, 3.1, 7.49], [0.102, 6.146, 7.326], [7.594, 2.522, 5.932], [7.888, 10.376, 6.064], [7.116, 1.79, 12.935], [9.104, 5.886, 6.797], [1.35, 9.315, 8.526], [9.67, 2.733, 15.494], [9.721, 0.301, 10.352], [0.02, 2.517, 11.36], [2.081, 4.222, 8.026], [1.308, 1.248, 7.801], [0.946, 4.78, 7.018], [2.177, 1.953, 5.418], [8.094, 2.913, 15.093], [8.712, 1.345, 8.125], [2.061, 7.468, 14.227], [7.343, 9.203, 7.065], [6.665, 4.953, 6.524], [6.15, 9.885, 12.473], [1.139, 9.95, 5.937], [8.672, 8.881, 12.803], [3.524, 5.961, 9.9], [8.544, 0.18, 9.249], [5.803, 9.532, 7.456], [6.145, 2.661, 7.995], [0.892, 7.412, 6.676], [7.179, 6.339, 8.683], [7.055, 5.763, 11.156], [1.177, 3.633, 9.272], [0.478, 0.943, 11.408], [2.012, 0.276, 8.913], [4.918, 3.121, 5.68], [0.587, 5.24, 11.221], [10.025, 1.533, 5.836], [1.804, 0.71, 10.425], [10.239, 8.652, 12.488], [2.299, 7.022, 10.297], [3.613, 2.255, 6.19], [3.691, 4.733, 10.86], [3.148, 8.025, 13.232], [1.971, 9.63, 22.734], [8.977, 7.958, 23.864], [0.238, 5.522, 22.256], [0.369, 6.367, 20.312], [8.93, 2.627, 21.702], [7.327, 5.75, 18.097], [8.987, 4.532, 22.761], [4.188, 4.759, 18.452], [5.391, 7.629, 20.054], [7.228, 6.713, 23.992], [3.851, 0.051, 17.609], [5.467, 1.559, 19.839], [5.475, 1.566, 23.438], [1.544, 2.07, 19.555], [3.86, 8.737, 20.424], [2.235, 5.825, 14.259], [6.985, 0.557, 17.432], [7.291, 6.424, 20.302], [3.718, 0.231, 23.271], [7.219, 0.23, 23.282], [5.475, 7.967, 23.857], [2.088, 10.079, 19.383], [3.729, 3.57, 21.159], [10.286, 1.374, 14.803], [9.066, 1.956, 19.645], [3.73, 9.153, 24.574], [8.9, 9.944, 19.136], [8.978, 1.562, 23.454], [0.204, 0.263, 19.528], [10.438, 3.342, 18.806], [3.532, 1.163, 19.241], [3.738, 5.525, 22.254], [3.855, 5.99, 20.21], [1.977, 1.566, 23.436], [9.188, 4.861, 18.589], [1.966, 7.059, 22.057], [1.728, 4.775, 15.885], [3.5, 1.116, 21.429], [7.35, 1.143, 21.501], [8.92, 7.463, 18.336], [1.947, 2.633, 21.681], [5.488, 4.539, 22.751], [7.439, 6.069, 16.195], [0.217, 0.228, 23.281], [5.468, 7.058, 22.052], [3.727, 6.711, 23.995], [0.285, 6.239, 16.247], [0.223, 9.148, 24.582], [5.789, 3.857, 14.128], [7.239, 0.629, 19.328], [7.217, 9.151, 24.582], [0.409, 10.287, 17.472], [1.987, 4.536, 22.752], [0.228, 6.707, 24.001], [7.216, 3.643, 21.221], [7.243, 5.523, 22.254], [0.173, 3.689, 21.063], [1.746, 7.716, 18.333], [10.468, 4.01, 14.947], [5.477, 9.631, 22.722], [2.192, 9.513, 17.064], [0.121, 8.997, 20.6], [0.196, 6.373, 18.21], [8.713, 8.136, 20.218], [5.501, 2.612, 21.653], [1.974, 7.962, 23.862], [1.355, 4.615, 18.048], [6.849, 9.104, 20.077], [0.214, 1.142, 21.509], [8.98, 7.055, 22.056], [8.971, 9.626, 22.736], [1.97, 8.142, 20.281], [5.517, 6.82, 18.233], [9.076, 6.012, 14.444], [2.425, 2.929, 15.103], [6.163, 2.016, 9.672], [5.258, 6.306, 15.046], [1.551, 1.476, 14.51], [3.718, 2.825, 18.164], [0.475, 10.082, 12.378], [2.306, 8.039, 15.722], [3.276, 9.988, 12.166], [4.738, 1.748, 16.049], [0.442, 7.826, 13.73], [3.625, 5.182, 16.619], [3.56, 3.453, 12.742], [6.067, 4.237, 18.317], [8.756, 9.649, 16.685], [2.349, 0.189, 15.334], [4.89, 6.875, 9.821]]}, "structure_after_r2SCAN": {"cell_angstrom": [10.5, 10.5, 30.0], "elements": "Si O Si O O O O Si Si Si O Si Si O O O O O Si O O O Si Si O O Si O O Si Si O Si O O O O O Si O O Si O O O O O Si Si O O O O Si Si O O O O O O Si Si O O O O Si O Si O O O Hf Hf O Hf Hf O Hf Hf O O O O O O O O O Hf Hf Hf O O O O O O O Hf Hf Hf Hf O O O O Hf O O O Hf O O Hf O O O O O Hf O O O O O Hf O O O O Hf O Hf Hf Hf Hf O O O O O Hf O Sr O Ge Sr Ge O O O Sr Sr O O Sr O Sr O O", "tags": "111110010000110110011101010101100001001110000101001011000001110010111011222111211211211111222111121211121212111112122212112122121112111112111221111111111111111111", "positions_angstrom": [[6.451, 6.848, 10.035], [8.956, 4.229, 10.057], [0.017, 3.871, 10.398], [1.507, 1.575, 12.666], [7.115, 0.609, 9.906], [4.228, 0.771, 6.364], [3.615, 0.023, 8.719], [0.675, 6.633, 10.365], [8.544, 1.323, 6.48], [1.654, 8.799, 6.985], [7.317, 7.693, 6.462], [6.32, 3.353, 6.516], [7.685, 4.374, 11.046], [6.562, 7.517, 13.41], [10.498, 6.438, 8.906], [4.926, 1.453, 10.893], [7.971, 4.093, 12.655], [3.289, 8.769, 6.815], [4.272, 9.977, 7.334], [6.512, 3.45, 10.517], [9.522, 2.323, 16.87], [6.89, 8.256, 10.715], [1.027, 1.058, 6.196], [5.569, 0.976, 12.369], [3.034, 5.487, 8.381], [4.384, 1.207, 13.423], [7.544, 6.204, 7.104], [10.28, 7.776, 11.065], [8.376, 9.32, 8.345], [6.952, 8.597, 12.322], [6.916, 3.206, 13.587], [3.107, 3.1, 7.49], [0.102, 6.146, 7.326], [7.594, 2.522, 5.932], [7.888, 10.376, 6.064], [6.888, 1.8, 12.769], [9.104, 5.886, 6.797], [1.35, 9.315, 8.526], [9.259, 2.622, 15.307], [9.724, 0.24, 10.319], [-0.142, 2.498, 11.206], [2.081, 4.222, 8.026], [1.308, 1.248, 7.801], [0.946, 4.78, 7.018], [2.177, 1.953, 5.418], [7.668, 2.813, 14.993], [8.712, 1.345, 8.125], [1.857, 7.281, 14.056], [7.343, 9.203, 7.065], [6.665, 4.953, 6.524], [5.959, 9.899, 12.421], [1.139, 9.95, 5.937], [8.546, 8.935, 12.713], [3.487, 5.976, 9.902], [8.544, 0.18, 9.249], [5.803, 9.532, 7.456], [6.145, 2.661, 7.995], [0.892, 7.412, 6.676], [7.179, 6.339, 8.683], [7.057, 5.838, 11.145], [1.155, 3.657, 9.264], [0.421, 0.956, 11.358], [2.012, 0.276, 8.913], [4.918, 3.121, 5.68], [0.488, 5.223, 11.206], [10.025, 1.533, 5.836], [1.782, 0.709, 10.42], [10.11, 8.665, 12.391], [2.243, 7.012, 10.305], [3.613, 2.255, 6.19], [3.652, 4.768, 10.881], [3.058, 7.755, 13.132], [1.443, 9.535, 22.372], [8.449, 7.864, 23.502], [-0.29, 5.427, 21.894], [-0.176, 6.274, 19.969], [8.399, 2.532, 21.355], [6.866, 5.639, 17.736], [8.458, 4.438, 22.4], [3.764, 4.717, 18.098], [4.895, 7.536, 19.702], [6.699, 6.619, 23.63], [3.377, 0.053, 17.235], [4.964, 1.479, 19.473], [4.947, 1.472, 23.077], [1.041, 1.985, 19.22], [3.371, 8.658, 20.062], [1.853, 5.638, 13.991], [6.507, 0.565, 17.096], [6.776, 6.325, 19.94], [3.19, 0.136, 22.909], [6.691, 0.136, 22.921], [4.946, 7.872, 23.496], [1.605, 10.004, 19.029], [3.201, 3.475, 20.83], [9.863, 1.298, 14.542], [8.537, 1.886, 19.314], [3.201, 9.058, 24.212], [8.396, 9.87, 18.739], [8.449, 1.468, 23.092], [-0.291, 0.176, 19.116], [9.967, 3.287, 18.531], [3.027, 1.108, 18.888], [3.21, 5.431, 21.892], [3.375, 5.901, 19.864], [1.448, 1.472, 23.074], [8.708, 4.771, 18.195], [1.438, 6.965, 21.696], [1.307, 4.66, 15.652], [2.99, 1.024, 21.077], [6.815, 1.057, 21.149], [8.426, 7.383, 17.989], [1.423, 2.531, 21.336], [4.96, 4.444, 22.389], [7.04, 6.01, 15.874], [-0.312, 0.134, 22.92], [4.94, 6.964, 21.69], [3.199, 6.617, 23.633], [-0.078, 6.224, 15.929], [-0.305, 9.054, 24.221], [5.51, 3.886, 13.902], [6.761, 0.556, 18.999], [6.689, 9.057, 24.221], [-0.031, 10.092, 17.104], [1.458, 4.442, 22.391], [-0.3, 6.613, 23.639], [6.684, 3.554, 20.855], [6.714, 5.428, 21.892], [-0.352, 3.598, 20.718], [1.276, 7.618, 18.038], [10.024, 3.928, 14.802], [4.948, 9.537, 22.36], [1.802, 9.374, 16.753], [-0.395, 8.934, 20.222], [-0.298, 6.318, 17.867], [8.213, 8.058, 19.855], [4.971, 2.518, 21.304], [1.445, 7.867, 23.501], [0.872, 4.553, 17.755], [6.345, 9.018, 19.723], [-0.314, 1.043, 21.148], [8.452, 6.961, 21.694], [8.443, 9.531, 22.375], [1.469, 8.09, 19.957], [5.03, 6.684, 17.887], [8.719, 6.056, 14.177], [1.979, 2.753, 15.066], [6.122, 2.021, 9.652], [4.871, 6.356, 14.719], [1.148, 1.357, 14.378], [3.225, 2.809, 17.9], [0.398, 10.056, 12.314], [2.199, 7.809, 15.554], [3.021, 9.916, 12.395], [4.711, 1.967, 15.997], [0.297, 7.801, 13.605], [3.231, 5.063, 16.267], [3.246, 3.466, 12.688], [5.615, 4.089, 17.801], [8.29, 9.674, 16.254], [1.82, -0.136, 14.914], [4.855, 6.878, 9.794]]}, "run_times": ["melt and quench of 2 cells with the learned potential PET-MAD, 64 runs (162 atoms): 2,434 to 6,188 s each on 4 vCPUs (AMD EPYC, Intel Xeon).", "r²SCAN relaxation, 128 runs (162 atoms): 106 to 1,242 s each on 16 vCPUs (AMD EPYC, Intel Xeon).", "HSE06 single point, 4 runs (162 atoms): 413 to 866 s each on 16 vCPUs (AMD EPYC, Intel Xeon)."]}